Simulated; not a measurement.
{"formula": "Ta2Ni2Ru", "space_group": "P4/mbm", "property": "plasma frequency and Fermi velocity", "method": {"name": "r²SCAN", "program": "The DFT code and BoltzTraP2 26.3.1", "known_error": "In our tests on 28 metals, its plasma frequencies missed the measured ones by 13% in the median and were mostly too high, most of all in the magnets Fe and FeSn, at 1.7 and 2.6 times the measured."}, "notes": ["BoltzTraP2 interpolated the bands from 2310 irreducible k-points. The sums over the Fermi surface are at 300 K, without spin–orbit coupling. The plasma frequency is Drude's, unscreened. All electrons are taken to have one mean free path λ, which isn't calculated. Correlations that make electrons heavier are left out."], "structure": {"cell": {"a": 6.716, "c": 3.101}, "sites": [["Ta", "4g", 0.1807, 0.6807, 0], ["Ni", "4h", 0.3779, 0.8779, 0.5], ["Ru", "2b", 0, 0, 0.5]], "relaxed_in": "r²SCAN", "starting_structure": "a calculated one from the Alexandria database"}, "values": {"plasma_frequency_eV": 3.65, "rms_fermi_velocity_1e5_m_per_s": 3.49, "resistivity_times_mean_free_path_1e-16_ohm_m2": 14.0, "lowest_plasma_frequency_eV": 2.95, "highest_plasma_frequency_eV": 4.75, "resistivity_times_mean_free_path_along_best_axis_1e-16_ohm_m2": 9.46, "resistivity_times_mean_free_path_along_worst_axis_1e-16_ohm_m2": 18.4}, "ground_state": {"method": "r²SCAN", "program": "dft", "energy_above_hull_meV_per_atom": 83, "magnetic_order": "none"}, "notes_on_the_results": {"notes": ["The plasma frequency is 2.95 eV in the ab plane and 4.75 along c, with a root mean square of 3.65. On their own k-mesh, these sums have 0.58 states per eV and atom at the Fermi level.", "The resistivity times λ is 18.4 × 10⁻¹⁶ Ω m² in the ab plane and 9.46 along c, with a harmonic mean of 14.0."]}, "run_times": {"this_property": ["r²SCAN single point with band energies (10 atoms, 350 k-points, bands at 66 k-points): 28 s on 4 vCPUs (Intel Xeon).", "r²SCAN single point with band energies, 10 runs (10 atoms, 350 k-points): from 11 s (bands at 378 k-points) to 32 s (bands at 770 k-points) on 16 vCPUs (Intel Xeon), summing to 3.5 min.", "BoltzTraP2, band interpolation and Boltzmann transport, 5 runs (10 atoms, 9 bands): from 3 s (66 irreducible k-points) to 36 s (2,310 irreducible k-points) on 4 vCPUs, summing to 58 s.", "Together these used 62 vCPU-minutes."]}}